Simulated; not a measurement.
{"formula": "TlFe(SeO4)2", "space_group": "R-3", "property": "electric field gradients and quadrupole couplings", "method": {"name": "r²SCAN+U (U = 2.5 eV on Fe)", "program": "dft", "known_error": "In our tests on 74 crystals, none a known magnet or with a U, 83 quadrupole couplings lay typically 10% from the measured ones, but small ones can be far off, and in four salts with nearly degenerate d orbitals Fe's Mössbauer splittings were mostly 1.6 to 3 times too large."}, "notes": ["The gradients are for atoms at rest. Vzz is the tensor's principal value of largest size. A coupling is the size of eQVzz/h, for the isotope's tabulated quadrupole moment Q (Stone, IAEA, INDC(NDS)-0833, 2021). A site's number counts its element's sites in the structure's order.", "Spin–orbit coupling is left out, which can move the gradients at and beside Tl. In our tests it moved some heavy elements' by next to nothing, and Bi's in Bi₂Se₃ by over half.", "We haven't compared a gradient at Tl with measurement, so the known error doesn't cover it.", "The gradients are those of the magnetic state, whose order, uneven filling of the orbitals or slight distortion can give a site a gradient or an asymmetry that the structure's symmetry forbids. Where it makes a site's atoms differ, the largest is given. An NQR line leaves out the hyperfine field of that order, which would split it.", "The remaining notes are on the crystal's structure and ground state.", "In our tests on oxides, the gap in r²SCAN with a U missed measured ones by 0.5 eV on average, and was about as often too wide as too narrow.", "r²SCAN+U can choose the wrong magnetic order, or give one to a crystal that really has none."], "caution": "The crystal's structure or ground state is in some doubt; see the notes after the results.", "structure": {"cell": {"a": 4.992, "c": 25.297}, "sites": [["Tl", "3a", 0, 0, 0], ["Fe", "3b", 0, 0, 0.5], ["Se", "6c", 0, 0, 0.235], ["O", "6c", 0, 0, 0.2991], ["O", "18f", 0.007, 0.3678, 0.8803]], "relaxed_in": "r²SCAN+U (U = 2.5 eV on Fe)", "starting_structure": "a calculated one from the Alexandria database"}, "values": {"sites": {"Tl": {"Vzz_1e21_V_per_m2": 9.0, "asymmetry": 0.0}, "Fe": {"Vzz_1e21_V_per_m2": -0.72, "asymmetry": 0.02}, "Se": {"Vzz_1e21_V_per_m2": -6.05, "asymmetry": 0.0}, "O1": {"Vzz_1e21_V_per_m2": 17.7, "asymmetry": 0.0, "Vzz_axis": "along c (towards a neighbouring Se)", "isotope": "17O", "quadrupole_coupling_size_MHz": 10.9, "highest_NQR_line_MHz": 3.28}, "O2": {"Vzz_1e21_V_per_m2": 17.3, "asymmetry": 0.24, "Vzz_axis": "towards a neighbouring Se", "isotope": "17O", "quadrupole_coupling_size_MHz": 10.7, "highest_NQR_line_MHz": 3.18}}}, "ground_state": {"method": "r²SCAN+U", "program": "dft", "energy_above_hull_meV_per_atom": 0, "magnetic_order": "antiferromagnetic", "kind_of_order_is_decided_in_this_method": false}, "notes_on_the_results": {"notes": ["By Löwdin's projections, O1's p orbital along the axis of Vzz holds 1.34 electrons, and the two across it 1.77 each on average; O2's p orbital along the axis of Vzz holds 1.39 electrons, and the two across it 1.81 each on average. These counts move charge from anions to cations, so they compare only between sites with like neighbours, and to about 0.03 electron. In our tests such counts followed large changes of a gradient, but not always those of about 10%.", "The remaining notes are on the crystal's structure and ground state.", "The magnetic order is undecided, since the lowest states are too close to rank with confidence.", "The gap depends on the order: in r²SCAN+U and on the same k-points, another state, with a net moment of 5.0 μB per formula unit, has a gap that is 0.09 eV narrower."]}, "run_times": {"this_property": ["r²SCAN+U single point with electric field gradients (24 atoms, 128 k-points, spin-polarised): 89 s on 16 vCPUs (Intel Xeon).", "r²SCAN+U single point (24 atoms, 128 k-points, spin-polarised): 88 s on 16 vCPUs (Intel Xeon).", "Together these used 47 vCPU-minutes."]}}